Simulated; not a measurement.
{"formula": "AlBO3", "space_group": "R-3c", "property": "Raman spectrum", "method": {"name": "harmonic modes at Γ, from force constants, Born charges and Raman tensors by perturbation theory in r²SCAN, with Placzek's formula for a powder's areas at 532 nm and 300 K, off resonance", "program": "The DFT code, with our own scripts for the modes, their symmetries and their areas", "known_error": "In our tests on 40 insulators, half of 110 measured Raman lines were met within 1.4%, and nine in ten within 7%; the line of largest area was the one that is measured strongest in 8 of 10 crystals (whose spectra we took from memory), and no efficiency was set against a measured one."}, "notes": ["Strongest means of largest area. Widths aren't calculated, and a narrow line may stand taller.", "Only a few kinds of bond are examined in naming a mode's motion, so it may also stretch others.", "The remaining notes are on the crystal's structure and ground state.", "The gap in r²SCAN is typically 20 to 30% too narrow, by our tests."], "structure": {"cell": {"a": 4.465, "c": 13.753}, "sites": [["Al", "6b", 0, 0, 0], ["B", "6a", 0, 0, 0.25], ["O", "18e", 0.3085, 0, 0.25]], "relaxed_in": "r²SCAN", "starting_structure": "a measured one from the Crystallography Open Database"}, "values": {"lines_allowed_by_symmetry": 5, "strongest_line_cm-1": 936, "strongest_line_percent_of_area": 85, "strongest_line_efficiency_1e-9_per_cm_per_sr": 17, "total_efficiency_1e-9_per_cm_per_sr": 20, "lines": [{"frequency_cm-1": 322, "symmetry": "Eg", "area_percent_of_strongest": 3, "kinetic_energy_and_motion": "O 85%, B 15%; shifts BO₃ groups"}, {"frequency_cm-1": 447, "symmetry": "Eg", "area_percent_of_strongest": 2, "kinetic_energy_and_motion": "O 99%; turns BO₃ groups"}, {"frequency_cm-1": 693, "symmetry": "Eg", "area_percent_of_strongest": 11, "kinetic_energy_and_motion": "O 92%; bends BO₃ groups"}, {"frequency_cm-1": 936, "symmetry": "A1g", "area_percent_of_strongest": 100, "kinetic_energy_and_motion": "O 100%; stretches B–O symmetrically"}, {"frequency_cm-1": 1265, "symmetry": "Eg", "area_percent_of_strongest": 1, "kinetic_energy_and_motion": "B 76%, O 24%; stretches B–O antisymmetrically"}], "optical_modes_by_where_symmetry_allows_them": {"Raman": "A1g + 4Eg", "infrared": "3A2u + 5Eu", "neither Raman nor infrared": "2A1u + 3A2g"}, "mean_electronic_permittivity": 3.04}, "ground_state": {"method": "r²SCAN", "program": "dft", "energy_above_hull_meV_per_atom": 2, "magnetic_order": "none"}, "notes_on_the_results": {"notes": ["In the vibration at 936 cm⁻¹, with the largest move of an atom taken as 0.1 Å, the first-order changes of length include +0.10 Å for B–O (1.38 Å long) and −0.04 Å for Al–O (1.93 Å long).", "A separate calculation of its harmonic spectrum, by frozen waves, found no imaginary mode at its own wavevectors."]}, "run_times": {"this_property": ["r²SCAN DFPT Γ-point phonons, permittivity and Born charges with their ground state (10 atoms, 100 k-points, further k-points of its own for the field's response): 14 s on 4 vCPUs (AMD EPYC).", "r²SCAN DFPT Raman tensors and χ⁽²⁾ with their ground state (10 atoms, 4×4×4 k-mesh, further k-points of its own for the field's response): 17 s on 16 vCPUs (AMD EPYC).", "Together these used 5.5 vCPU-minutes."]}}